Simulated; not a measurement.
{"formula": "CuAuGa2Se4", "space_group": "I-42m", "property": "optical response and colour of a metal", "method": {"name": "r²SCAN", "program": "dft", "known_error": "In our tests on 21 metals, its reflectance near 633 nm missed the measured one by 4 percentage points in the median, but by 19 to 28 in copper, TiN and AuAl₂, and in an earlier test by 38 in VN."}, "notes": ["The spectrum is that of independent particles, without local fields or spin–orbit coupling. The free electrons' damping isn't calculated, but taken as 0.1 eV. The transitions between bands are smeared by 0.1 eV, and their lifetimes, which would smooth peaks and dips, are left out.", "A reflectance is a flat surface's at normal incidence, and the colour is that of its mirror reflection in daylight. They and ε are means over polarisations. The film is free-standing and has that mean ε, and the sunlight is AM1.5G. The sphere is far smaller than the wavelength, and a value for a range is a mean over photon energy. The dip is the lowest clear local minimum from 390 to 750 nm, and its place is only rough.", "The remaining notes are on the crystal's structure and ground state.", "r²SCAN puts Cu's and Ag's filled d levels too high, so such a compound's gap is typically 0.6 to 1.1 eV too narrow, and can close."], "caution": "Some of these results are doubtful; see the notes after them.", "structure": {"cell": {"a": 5.638, "c": 11.652}, "sites": [["Cu", "2a", 0, 0, 0], ["Au", "2b", 0, 0, 0.5], ["Ga", "4d", 0, 0.5, 0.25], ["Se", "8i", 0.2357, 0.2357, 0.1278]], "relaxed_in": "r²SCAN", "starting_structure": "a calculated one from the Alexandria database"}, "values": {"unscreened_plasma_energy_of_free_electrons_eV": null, "polarisation_of_plasmon_and_onset": "none, as they are those of the mean ε", "lowest_plasmon_eV": null, "interband_onset_eV": null, "reflectance_percent": {"450 nm": 28, "550 nm": 26, "633 nm": 28, "650 nm": 28}, "permittivity_at_633_nm": {"ε1": 7.9, "ε2": 5.2}, "dip_in_reflectance": {"wavelength_nm": 520, "reflectance_percent": 26}, "interband_ε2": {"0.5 eV": 3.1, "0.75 eV": 2.9, "1 eV": 3.1, "1.25 eV": 3.9, "1.5 eV": 5.2, "2 eV": 5.0, "3 eV": 5.1, "5 eV": 9.5}, "colour_CIELAB": {"L*": 58, "a*": 3, "b*": -2, "C*": 4}, "sunlight_absorbed_by_an_opaque_piece_percent": 71, "daylight_through_a_10_nm_film_percent": 61, "width_of_hyperbolic_range_eV": 0.0, "absorption_of_a_small_sphere_in_water_um2_per_um3": {"400 to 700 nm": 6.9, "700 to 1350 nm": 3.1}, "mean_interband_ε2_from_800_to_2500_nm": 3.6}, "ground_state": {"method": "r²SCAN", "program": "dft", "energy_above_hull_meV_per_atom": 68, "magnetic_order": "none"}, "notes_on_the_results": {"notes": ["In this method it is a semimetal, whose few free carriers depend on how the Fermi level is smeared. Their plasma energy comes out about 0.2 eV (0.2 across c and 0.1 along c), which is too rough to count as a value, and the plasmon gets none either.", "Up to 8 eV, the mean ε₂ of the transitions between bands has local peaks of 5.5 at 1.8 eV and 9.9 at 4.7 eV. It is already over 1 at 0.3 eV, the lowest energy that is looked at, so no onset is given.", "At 633 nm, by axis, ε is 7.3 + 3.5i across c and 9.0 + 8.5i along c. Depending on the polarisation, it reflects 24% across c and 34% along c, a contrast of 10 points.", "The absorption of a small sphere of it in water has no strong, clear peak between 0.5 and 5 eV, but rises to 37 μm² per μm³ by 5 eV. The sphere's plasmon needs ε₁ near −3.5 and a small ε₂.", "From 6.60 eV to 6.96 eV, ε₁ is negative for one polarisation and positive for another, and that is the widest of several such stretches. But to count as hyperbolic it has to be larger in size than ε₂ in both, and no such range is 0.05 eV wide. Within that stretch it comes nearest at 6.80 eV, where ε is −0.38 + 7.3i across c and 1.9 + 8.3i along c."]}, "run_times": {"this_property": ["r²SCAN single point with independent-particle optics (8 atoms, 392 k-points, 196-point k-mesh for the optics, 118 bands, k·p interpolation between the k-points): 71 s on 4 vCPUs (AMD EPYC)."]}}